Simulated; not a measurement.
{"formula": "GaH2P3O10·2H2O", "space_group": "P2/c", "property": "refractive index and optical absorption", "method": {"name": "r²SCAN+rVV10 by independent particles, moved to HSE06's gap, without excitons, local fields, phonons or spin–orbit coupling", "program": "dft", "known_error": "In our tests on 54 crystals with direct gaps over 1.2 eV, it missed the refractive index measured below the gap by 3% on average, while Abbe numbers were about a quarter too high, and absorption near the edge was often only half the measured."}, "notes": ["Local fields would lower the index and the absorption most for light polarised perpendicular to its layers. In our tests on four layered semiconductors, that index less the one within the layers was 0.2 to 0.6 too high, so a large birefringence may be half the real one, and a small one many times too small or of the wrong sign.", "The onsets share the error of HSE06's gap. In our tests on 19 crystals other than halides to which it gave over 6 eV, HSE06 missed the measured gap, mostly an edge of absorption, by 0.65 eV on average, and was usually too narrow.", "The remaining notes are on the crystal's structure and ground state.", "The gap in r²SCAN+rVV10 is typically 20 to 30% too narrow, by our tests."], "structure": {"cell": {"a": 7.824, "b": 4.877, "c": 11.759, "beta": 96.44}, "sites": [["Ga", "2a", 0, 0, 0], ["H", "4g", 0.2996, 0.0918, 0.3728], ["H", "4g", 0.4773, 0.0459, 0.8615], ["H", "4g", 0.5048, 0.3777, 0.3647], ["P", "2e", 0, 0.7567, 0.25], ["P", "4g", 0.2263, 0.4924, 0.0965], ["O", "4g", 0.0773, 0.0833, 0.8517], ["O", "4g", 0.1449, 0.44, 0.7142], ["O", "4g", 0.1456, 0.3216, 0.5035], ["O", "4g", 0.1999, 0.1908, 0.0751], ["O", "4g", 0.4115, 0.1213, 0.3469], ["O", "4g", 0.4199, 0.4449, 0.6242]], "relaxed_in": "r²SCAN+rVV10", "starting_structure": "a calculated one from the Materials Cloud three-dimensional crystals database, as copied in the data set Massive Atomic Diversity"}, "values": {"refractive_index_at_long_wavelengths": 1.55, "electronic_permittivity": 2.4, "refractive_index_at_589_nm": 1.56, "refractive_index_at_589_nm_by_polarisation": {"at 12° from c": 1.54, "at 18° from a": 1.56, "along b": 1.57}, "birefringence_at_long_wavelengths": 0.035, "birefringence_at_589_nm": 0.036, "abbe_number": 87, "onset_of_direct_absorption_at_1_per_μm_eV": 7.87, "onset_above_band_gap_eV": 0.4, "onset_of_direct_absorption_at_10_per_μm_eV": 9.13, "direct_absorption_at_589_nm_per_μm": 0, "efficiency_of_an_ideal_solar_cell_0.5_μm_thick_by_direct_absorption_percent": 0.0}, "ground_state": {"method": "r²SCAN+rVV10", "program": "dft", "energy_above_hull_meV_per_atom": 9, "magnetic_order": "none"}, "notes_on_the_results": {"notes": ["Every transition is moved up by 1.31 eV, which makes the least direct gap 7.47 eV, as in HSE06. That is also its band gap.", "The transition across r²SCAN+rVV10's least direct gap, at Γ, is forbidden or nearly so: its Kane energy 2|p|²/m is under 0.01 eV. The first transition at that point whose mean Kane energy is 1 eV or more lies 1.56 eV higher.", "Direct absorption that is under 1 per μm, but can still matter in a thick piece, begins at the least direct gap of 7.47 eV.", "Some polarisation reaches 1 per μm at 7.82 eV, and at 8.12 eV all of them do, a spread of 0.30 eV. The first polarisation lies at 34° from c and the last at 36° from c, 70° apart.", "Up to 14 eV, the mean ε₂, smoothed, has a peak of 3.2 at 12.5 eV."]}, "run_times": {"this_property": ["HSE06 single point with band energies (44 atoms, 18 k-points, bands at 7 k-points): 47 s on 16 vCPUs (AMD EPYC).", "r²SCAN+rVV10 single point with independent-particle optics, 2 runs (44 atoms, 36 k-points): 26 s (1 k-point for the optics, 78 empty bands) and 3.4 min (114 empty bands) on 16 vCPUs (AMD EPYC).", "Together these used 73 vCPU-minutes."]}}